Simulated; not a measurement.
{"formula": "RbTlSiTe2S", "space_group": "C2/m", "property": "spin–orbit splittings at the band edges", "method": {"name": "r²SCAN with spin–orbit coupling", "program": "dft", "known_error": "In our tests on 11 semiconductors with no atom heavier than tellurium, r²SCAN's split-off energies were typically 5% under the measured ones (in Carrier and Wei, arXiv:cond-mat/0403409), while its gaps are usually too narrow, and its spin splittings have had only one test against measurement (Sakano et al., arXiv:1205.3005)."}, "notes": ["The bands, and so the gap, were made self-consistent with spin–orbit coupling, with no atom moved.", "The crystal has an inversion, which with time reversal keeps every level twofold, so no band's spins are split.", "Coordinates of k are in the reciprocal axes of the conventional cell.", "The remaining notes are on the crystal's structure and ground state.", "The gap in r²SCAN+rVV10 is typically 20 to 30% too narrow, by our tests.", "With spin–orbit coupling a gap in r²SCAN+rVV10 is usually too narrow, so it needn't be nearer the real one than the gap without."], "values": {"r²SCAN_gap_without_the_coupling_eV": 1.89, "r²SCAN_gap_with_the_coupling_eV": 1.78, "valence_top_at": "near k = (0.02, 0.54, −0.42)", "conduction_bottom_at": "near k = (1, 0.29, 0)", "valence_spin_splitting_meV": 0, "valence_spin_splitting_coefficient_α_eV_Å": 0, "conduction_spin_splitting_meV": 0, "conduction_spin_splitting_coefficient_α_eV_Å": 0}, "structure": {"cell": {"a": 13.946, "b": 7.069, "c": 10.349, "beta": 127.09}, "sites": [["Rb", "4i", 0.2428, 0, 0.8511], ["Tl", "4i", 0.3901, 0, 0.617], ["Si", "4i", 0.1041, 0, 0.1724], ["Te", "4i", 0.0909, 0, 0.399], ["Te", "4i", 0.3127, 0, 0.2584], ["S", "4g", 0, 0.2293, 0]], "relaxed_in": "r²SCAN+rVV10", "starting_structure": "a calculated one from the Open Quantum Materials Database"}, "ground_state": {"method": "r²SCAN+rVV10", "program": "dft", "energy_above_hull_meV_per_atom": 8, "magnetic_order": "none"}, "notes_on_the_results": {"notes": ["Without the coupling, neither edge is a threefold level that lies clear of the other bands, so no split-off energy is given."]}, "run_times": {"this_property": ["r²SCAN single point, 2 runs (12 atoms): 15 s (30 k-points) and 34 s (108 k-points) on 4 vCPUs (Intel Xeon).", "r²SCAN single point with band energies, 3 runs (12 atoms, 30 k-points): from 11 s (bands at 44 k-points) to 24 s (bands at 63 k-points) on 16 vCPUs (Intel Xeon), summing to 57 s.", "r²SCAN+SOC single point with band energies (12 atoms, 30 k-points, with a search for the band edges over many further k-points): 34 s on 16 vCPUs (Intel Xeon).", "Together these used 28 vCPU-minutes."]}}